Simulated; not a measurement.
{"formula": "Cs4CaMg3F12", "space_group": "R-3m", "property": "refractive index and optical absorption", "method": {"name": "r²SCAN by independent particles, moved to HSE06's gap, without excitons, local fields, phonons or spin–orbit coupling", "program": "dft", "known_error": "In our tests on 54 crystals with direct gaps over 1.2 eV, it missed the refractive index measured below the gap by 3% on average, while Abbe numbers were about a quarter too high, and absorption near the edge was often only half the measured."}, "notes": ["The onsets rest on HSE06's gap, which is too narrow in such halides, and leave out excitons, which lower a real edge and so take back part of that error. In our tests on five, that gap lay from 1.5 eV under the measured edge of absorption to 0.3 above it.", "The remaining notes are on the crystal's structure and ground state.", "The gap of a halide in r²SCAN is typically 25 to 35% too narrow, by our tests."], "values": {"refractive_index_at_long_wavelengths": 1.49, "electronic_permittivity": 2.21, "refractive_index_at_589_nm": 1.5, "refractive_index_at_589_nm_by_polarisation": {"across c": 1.5, "along c": 1.49}, "birefringence_at_long_wavelengths": 0.003, "birefringence_at_589_nm": 0.003, "abbe_number": 96, "onset_of_direct_absorption_at_1_per_μm_eV": 9.32, "onset_above_band_gap_eV": 0.13, "onset_of_direct_absorption_at_10_per_μm_eV": 10.19, "direct_absorption_at_589_nm_per_μm": 0, "efficiency_of_an_ideal_solar_cell_0.5_μm_thick_by_direct_absorption_percent": 0.0}, "structure": {"cell": {"a": 6.236, "c": 29.892}, "sites": [["Cs", "6c", 0, 0, 0.1313], ["Cs", "6c", 0, 0, 0.2835], ["Ca", "3a", 0, 0, 0], ["Mg", "3b", 0, 0, 0.5], ["Mg", "6c", 0, 0, 0.409], ["F", "18h", 0.1383, 0.8617, 0.4565], ["F", "18h", 0.1573, 0.8427, 0.6246]], "relaxed_in": "r²SCAN", "starting_structure": "a measured one from the Crystallography Open Database"}, "ground_state": {"method": "r²SCAN", "program": "dft", "energy_above_hull_meV_per_atom": 0, "magnetic_order": "none"}, "notes_on_the_results": {"notes": ["Every transition is moved up by 1.24 eV, which makes the least direct gap 9.22 eV, as in HSE06. The band gap in HSE06 is 9.19 eV, and without phonons nothing is absorbed between the two.", "The transition across r²SCAN's least direct gap, at Γ, is forbidden or nearly so: its Kane energy 2|p|²/m is under 0.01 eV. The first transition at that point whose mean Kane energy is 1 eV or more lies 0.07 eV higher.", "Some polarisation reaches 1 per μm at 9.31 eV, and at 9.51 eV all of them do, a spread of 0.21 eV. By axis, it is first reached at 9.31 eV across c and 9.51 eV along c.", "Up to 16 eV, the mean ε₂, smoothed, has peaks of 2.9 at 11.6 eV and 4.7 at 15.5 eV."]}, "run_times": {"this_property": ["HSE06 single point with band energies (20 atoms, 25 k-points, bands at 4 k-points): 30 s on 16 vCPUs (AMD EPYC).", "r²SCAN single point with independent-particle optics, 2 runs (20 atoms, 49 k-points): 14 s (1 k-point for the optics, 59 empty bands) and 4.5 min (88 empty bands) on 4 vCPUs (AMD EPYC).", "Together these used 27 vCPU-minutes."]}}